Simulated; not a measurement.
{"formula": "Li4PoO5", "space_group": "P-1", "property": "spin–orbit splittings at the band edges", "method": {"name": "r²SCAN with spin–orbit coupling", "program": "dft", "known_error": "In our tests on 11 semiconductors with no atom heavier than tellurium, r²SCAN's split-off energies were typically 5% under the measured ones (in Carrier and Wei, arXiv:cond-mat/0403409), while its gaps are usually too narrow, and its spin splittings have had only one test against measurement (Sakano et al., arXiv:1205.3005)."}, "notes": ["The bands, and so the gap, were made self-consistent with spin–orbit coupling, with no atom moved.", "The crystal has an inversion, which with time reversal keeps every level twofold, so no band's spins are split.", "Coordinates of k are in the reciprocal axes of the conventional cell.", "The remaining notes are on the crystal's structure and ground state.", "Nearly all the compounds of Po from which the hull is built are copies of like elements' compounds, so a missing competing phase is likelier than usual."], "caution": "The crystal's structure or ground state is in some doubt; see the notes after the results.", "structure": {"cell": {"a": 5.208, "b": 5.266, "c": 7.96, "alpha": 107.48, "beta": 102.16, "gamma": 101.25}, "sites": [["Li", "1a", 0, 0, 0], ["Li", "1f", 0.5, 0, 0.5], ["Li", "2i", 0.0745, 0.1877, 0.6792], ["Li", "2i", 0.2032, 0.3875, 0.3965], ["Li", "2i", 0.2679, 0.6144, 0.1165], ["Po", "2i", 0.3904, 0.7821, 0.7856], ["O", "2i", 0.0658, 0.6023, 0.8486], ["O", "2i", 0.1545, 0.8113, 0.5624], ["O", "2i", 0.2706, 0.0094, 0.2518], ["O", "2i", 0.359, 0.1746, 0.9523], ["O", "2i", 0.4521, 0.419, 0.6618]], "relaxed_in": "r²SCAN", "starting_structure": "a guess, made by putting other elements into another crystal's structure, with its cell estimated from like compounds, by learned potentials and a fit to DFT's volumes"}, "values": {"r²SCAN_gap_without_the_coupling_eV": 1.94, "r²SCAN_gap_with_the_coupling_eV": 1.98, "valence_top_at": "near k = (0.33, 0.17, −0.09)", "conduction_bottom_at": "Γ", "valence_spin_splitting_meV": 0, "valence_spin_splitting_coefficient_α_eV_Å": 0, "conduction_spin_splitting_meV": 0, "conduction_spin_splitting_coefficient_α_eV_Å": 0}, "ground_state": {"method": "r²SCAN", "program": "dft", "energy_above_hull_meV_per_atom": 0, "magnetic_order": "none"}, "notes_on_the_results": {"notes": ["Without the coupling, neither edge is a threefold level that lies clear of the other bands, so no split-off energy is given.", "The remaining notes are on the crystal's structure and ground state.", "Spin–orbit coupling narrows the gap in r²SCAN little, if at all. In our tests on such compounds of Pb, Bi or Po, that gap was typically 20 to 30% narrower than HSE06's, which may itself be too wide."]}, "run_times": {"this_property": ["r²SCAN+SOC single point with band energies (20 atoms, 60 k-points, with a search for the band edges over many further k-points): 9.1 min on 16 vCPUs (Intel Xeon)."]}}